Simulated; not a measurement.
{"material": "amorphous Sb₃₄Ge₃₁Te₃₅", "family": "infrared chalcogenide glasses", "design": {"base": "Ge", "second": "Te", "second_percent": 35, "third": "Sb", "third_percent": 34, "fourth": null, "fourth_percent": 0}, "nominal_atomic_percent": {"Ge": 31.0, "Sb": 34.0, "Te": 35.0}, "method": "One cell of this glass, which learned potentials quenched from the melt and DFT then relaxed. One cell's values scatter about the glass's. The melts were cooled under a load, which was chosen to bring six trial glasses near their measured densities. So fast a quench leaves more disorder than a real glass has, and the composition may really crystallise or unmix. The cells were relaxed in r²SCAN+rVV10 at one k-point, without spin, first by VASP and then more tightly by our DFT code, which moved this cell's atoms by up to 0.97 Å. The density, the neighbours, the spectrum and HSE06's levels are our DFT code's, of the cells as it left them. The moduli, the formation energy and any dielectric constant are VASP's, of the cells as VASP had left them. A cell counts as relaxed if no force is over 0.15 eV/Å. A learned potential proposes how the ions follow a strain or a field, and directions in which it slides are pinned. That can leave one cell's modulus a fifth too high. The moduli are Voigt's averages, an upper bound. Neighbours are counted within 0.4 Å of the sum of their covalent radii but not across four-membered rings, and their means are over the atoms. The mean bond length averages each kind of bond's median. The formation energy is from the elements' crystals and molecules, whose runs had their own cutoff and k-meshes, with no correction. The electrons' responses are plain r²SCAN's. The spectrum is our DFT code's, of independent electrons on a 2×2×2 mesh, with the empty bands raised by HSE06's shift. Tauc's line is fitted where α is 100,000 to 400,000 per cm. The index is at 1550 nm, from that spectrum alone. The index leaves out the defects' absorption, below the Tauc gap or under 0.25 eV in r²SCAN. A nearly gapless cell's index can be a fifth from the others'. In plain r²SCAN this cell's gap is 0.56 eV at Γ, but 0.36 eV on the spectrum's mesh, so a gap at Γ overstates its band gap.", "check_against_measurements": {"summary": "Against measurements on chalcogenide films and glasses, this method's mean error, and its root-mean-square error in a change, were: density 3% low and 4% (32 cases, and 1 with no value); Young's modulus 14% low and 20% (32 cases); index 7% high and 11% (18 cases); dielectric constant κ 4% high and 24% (8 cases, and 2 with no value); Tauc gap 22% low and 29% (27 cases). Over amorphous materials of all sorts, they were 1% high and 2% for 50 bond lengths, and 1% high and 13% for 53 coordination numbers. Between like materials the Tauc gap did no better than predicting no change. There were too few cases to judge dielectric constant κ. No formation energy or thermal conductivity was compared. The check didn't have our DFT code's relaxation, spectra and levels, so the errors with those are untested.", "properties": {"density": {"bar": "met", "least_change_taken_as_resolved": "10%"}, "Young's modulus": {"bar": "missed, with an error in a change of 20%, against a bar of 13% and 44% for predicting no change", "least_change_taken_as_resolved": "22%"}, "refractive index": {"bar": "missed, with an error in a change of 11%, against a bar of 3.5% and 22% for predicting no change", "least_change_taken_as_resolved": "13%"}, "mean bond length": {"bar": "missed, with an error in a change of 2.7% among films, against a bar of 2% and 22% for predicting no change", "least_change_taken_as_resolved": "4%"}, "mean coordination number": {"bar": "missed, with an error in a change of 13% (15% among films), against a bar of 10% and 69% for predicting no change", "least_change_taken_as_resolved": "17%"}}, "failed": {"Tauc gap, between like materials": "an error in a change of 29%, against a bar of 9% and 24% for predicting no change"}}, "atoms_in_the_cell": {"Ge": 31, "Sb": 34, "Te": 35}, "density_g_per_cm3": 5.749, "youngs_modulus_gpa": null, "mean_coordination": 2.96, "mean_bond_length_angstrom": 2.722, "formation_energy_ev_per_atom": 0.076, "refractive_index": 5.137, "tauc_gap_ev": 0.56, "bulk_modulus_gpa": null, "shear_modulus_gpa": null, "hse06_gap_between_levels_at_gamma_ev": 0.801, "failures": ["It gave no response to a field. As VASP had left it, its Born charges missed their sum rule by over 0.1 e an atom, as a stalled run's can, and it is left out."], "structure_from_the_learned_potential": {"cubic_cell_side_angstrom": 14.587, "positions_angstrom": {"Ge": [[13.92, 13.942, 1.916], [2.421, 3.551, 14.019], [4.404, 14.142, 6.057], [10.974, 13.464, 10.394], [6.369, 7.981, 3.4], [10.065, 6.879, 13.523], [5.664, 1.183, 14.045], [1.627, 1.795, 8.191], [3.029, 10.92, 12.853], [1.311, 5.424, 6.115], [3.042, 8.285, 12.607], [2.998, 14.306, 8.065], [6.535, 3.231, 10.403], [7.848, 11.832, 3.565], [2.729, 3.711, 9.321], [0.189, 6.279, 4.015], [8.452, 10.834, 9.115], [10.762, 7.193, 9.468], [9.74, 4.937, 9.374], [13.043, 7.527, 8.437], [8.951, 8.731, 10.348], [3.776, 11.111, 2.548], [7.842, 5.24, 10.924], [4.224, 3.318, 11.19], [13.745, 5.515, 14.098], [0.702, 2.63, 2.336], [13.848, 11.91, 12.691], [10.092, 8.724, 6.529], [11.206, 10.492, 2.841], [3.938, 11.851, 4.988], [8.489, 4.353, 7.354]], "Sb": [[10.01, 2.483, 12.971], [8.585, 5.109, 2.971], [0.011, 9.411, 9.613], [12.238, 11.549, 9.037], [1.856, 11.93, 8.599], [6.35, 2.803, 7.762], [13.085, 9.292, 12.055], [6.115, 13.152, 0.124], [7.623, 1.491, 4.293], [6.387, 8.728, 13.008], [9.293, 9.417, 12.936], [0.107, 8.94, 3.44], [3.44, 6.972, 6.426], [6.571, 7.493, 10.32], [11.329, 3.082, 10.449], [8.403, 2.517, 1.709], [10.121, 11.397, 7.127], [12.746, 9.073, 1.179], [1.085, 5.476, 10.401], [8.38, 4.815, 13.48], [6.662, 13.926, 7.581], [13.031, 2.581, 3.848], [6.313, 4.68, 4.739], [4.704, 5.143, 8.3], [10.017, 0.96, 8.968], [2.983, 1.143, 2.45], [13.977, 5.08, 8.061], [4.065, 2.018, 4.949], [4.197, 6.303, 3.724], [14.077, 13.187, 7.557], [1.354, 2.733, 5.715], [13.995, 0.875, 9.333], [5.893, 11.209, 8.3], [11.48, 14.145, 3.13]], "Te": [[0.05, 1.198, 0.196], [11.954, 6.263, 11.734], [2.522, 8.858, 1.998], [9.363, 9.0, 3.95], [3.395, 1.302, 12.682], [5.35, 3.085, 1.168], [1.115, 13.953, 3.84], [8.666, 12.484, 11.121], [3.268, 12.689, 0.391], [7.518, 1.336, 11.99], [12.427, 5.291, 4.463], [8.973, 13.78, 5.381], [12.199, 14.008, 12.642], [14.51, 11.684, 0.685], [1.105, 5.191, 1.666], [6.05, 10.11, 1.703], [6.958, 6.624, 1.184], [1.523, 12.827, 11.644], [12.617, 11.861, 4.56], [12.722, 8.633, 6.118], [4.031, 5.38, 12.782], [6.006, 13.875, 2.873], [0.517, 7.962, 13.596], [7.559, 6.619, 6.447], [2.709, 8.47, 9.976], [5.472, 11.23, 11.859], [11.359, 2.368, 1.483], [11.347, 6.513, 1.208], [4.854, 14.421, 9.868], [0.205, 3.474, 12.26], [12.16, 1.485, 7.234], [9.77, 3.146, 5.433], [2.005, 10.501, 6.052], [6.134, 10.456, 5.531], [10.031, 12.382, 1.393]]}}, "structure_relaxed_by_dft": {"cubic_cell_side_angstrom": 14.637, "positions_angstrom": {"Ge": [[13.996, 13.893, 1.884], [2.246, 3.484, 13.999], [4.332, 14.143, 6.072], [10.953, 13.552, 10.462], [5.372, 8.057, 3.172], [10.156, 7.038, 13.464], [5.865, 1.344, 14.411], [1.616, 1.679, 8.354], [2.942, 10.999, 13.002], [1.225, 5.254, 6.19], [3.096, 8.098, 12.616], [3.008, 14.279, 8.132], [6.616, 3.35, 10.489], [8.001, 12.08, 3.667], [2.756, 3.633, 9.346], [0.244, 6.153, 4.031], [8.46, 10.921, 9.017], [10.617, 7.495, 8.88], [9.752, 5.184, 9.376], [13.144, 7.52, 8.591], [8.976, 8.835, 10.211], [3.921, 11.229, 2.41], [7.839, 5.464, 10.903], [4.268, 3.386, 11.252], [13.608, 5.41, 13.912], [0.607, 2.619, 2.369], [13.956, 11.913, 12.777], [10.524, 8.851, 6.617], [11.227, 10.301, 2.934], [3.96, 11.919, 4.885], [8.425, 4.489, 7.456]], "Sb": [[10.032, 2.903, 12.968], [8.66, 5.311, 2.978], [0.021, 9.419, 9.794], [12.228, 11.58, 9.178], [1.967, 11.827, 8.658], [6.434, 2.761, 7.894], [13.135, 9.309, 12.242], [6.199, 13.103, 0.121], [7.699, 1.638, 4.4], [6.36, 8.792, 12.896], [9.312, 9.522, 12.804], [0.323, 8.835, 3.51], [3.466, 6.638, 6.282], [6.554, 7.67, 10.169], [11.302, 3.262, 10.389], [8.395, 2.65, 1.804], [10.241, 11.486, 7.123], [12.882, 9.021, 1.238], [1.022, 5.367, 10.349], [8.305, 5.132, 13.465], [6.584, 13.865, 7.583], [12.967, 2.635, 3.935], [6.498, 4.736, 4.746], [4.724, 5.075, 8.313], [10.036, 1.014, 9.018], [2.917, 1.181, 2.555], [13.921, 5.026, 8.074], [3.952, 1.98, 5.093], [4.121, 5.668, 3.594], [14.194, 13.09, 7.712], [1.217, 2.536, 5.863], [14.029, 0.716, 9.479], [5.893, 11.119, 8.206], [11.489, 14.032, 3.099]], "Te": [[0.093, 1.161, 0.192], [11.994, 6.214, 11.758], [2.765, 8.869, 1.915], [9.454, 8.735, 4.194], [3.624, 1.358, 12.815], [5.222, 3.272, 1.533], [1.051, 13.978, 3.897], [8.553, 12.64, 10.982], [3.326, 12.894, 0.388], [7.661, 1.547, 12.143], [12.433, 5.381, 4.362], [9.205, 14.058, 5.311], [12.185, 13.874, 12.776], [0.147, 11.673, 0.663], [1.075, 5.125, 1.681], [6.229, 10.394, 1.495], [7.102, 7.033, 1.357], [1.484, 12.918, 11.637], [12.686, 11.788, 4.534], [13.146, 8.772, 6.275], [4.045, 5.382, 12.968], [6.172, 13.977, 2.88], [0.547, 7.835, 13.612], [7.403, 6.749, 6.561], [2.687, 8.326, 9.98], [5.391, 11.293, 11.943], [11.354, 2.36, 1.566], [11.339, 6.617, 1.16], [4.956, 14.56, 9.854], [0.113, 3.368, 12.199], [12.258, 1.297, 7.333], [9.814, 3.256, 5.643], [2.046, 10.566, 6.003], [6.179, 10.499, 5.44], [10.098, 12.217, 1.396]]}}, "structure_as_vasp_had_left_it": {"cubic_cell_side_angstrom": 14.653, "positions_angstrom": {"Ge": [[13.951, 13.97, 1.915], [2.285, 3.499, 14.009], [4.306, 14.178, 6.085], [10.977, 13.529, 10.471], [6.299, 7.994, 3.463], [10.115, 7.01, 13.541], [5.776, 1.233, 14.222], [1.62, 1.757, 8.344], [2.931, 10.973, 13.044], [1.286, 5.349, 6.146], [3.086, 8.119, 12.59], [3.001, 14.347, 8.161], [6.589, 3.322, 10.458], [7.903, 11.962, 3.659], [2.762, 3.734, 9.306], [0.206, 6.256, 4.019], [8.538, 10.907, 9.009], [10.828, 7.263, 9.497], [9.778, 5.013, 9.396], [13.144, 7.548, 8.509], [9.015, 8.826, 10.299], [3.84, 11.139, 2.494], [7.866, 5.387, 10.901], [4.246, 3.402, 11.22], [13.768, 5.492, 14.13], [0.65, 2.633, 2.359], [13.945, 11.959, 12.781], [10.236, 8.801, 6.586], [11.281, 10.526, 2.846], [3.854, 11.95, 4.923], [8.499, 4.434, 7.4]], "Sb": [[10.02, 2.721, 13.056], [8.696, 5.135, 2.988], [14.637, 9.451, 9.754], [12.279, 11.588, 9.156], [1.987, 11.851, 8.681], [6.429, 2.773, 7.842], [13.083, 9.361, 12.217], [6.17, 13.159, 0.194], [7.673, 1.552, 4.371], [6.347, 8.721, 12.956], [9.276, 9.513, 12.914], [0.159, 8.951, 3.471], [3.5, 6.806, 6.287], [6.599, 7.627, 10.209], [11.333, 3.134, 10.497], [8.389, 2.52, 1.754], [10.304, 11.504, 7.085], [12.84, 9.135, 1.137], [1.025, 5.448, 10.38], [8.343, 5.02, 13.459], [6.583, 13.879, 7.579], [13.043, 2.648, 3.939], [6.417, 4.677, 4.714], [4.777, 5.141, 8.267], [10.052, 0.975, 9.032], [2.979, 1.195, 2.519], [13.989, 5.072, 8.055], [3.981, 2.001, 5.091], [4.262, 6.116, 3.568], [14.241, 13.168, 7.74], [1.245, 2.613, 5.834], [14.055, 0.797, 9.509], [5.908, 11.142, 8.301], [11.41, 14.176, 3.172]], "Te": [[0.15, 1.158, 0.187], [11.975, 6.296, 11.785], [2.549, 8.9, 1.986], [9.451, 9.049, 4.007], [3.539, 1.335, 12.735], [5.39, 3.2, 1.251], [1.086, 14.06, 3.875], [8.593, 12.586, 11.03], [3.314, 12.839, 0.454], [7.605, 1.466, 12.096], [12.448, 5.383, 4.415], [9.161, 13.964, 5.381], [12.235, 13.972, 12.749], [0.073, 11.733, 0.67], [1.059, 5.18, 1.627], [6.139, 10.208, 1.656], [7.191, 6.794, 1.249], [1.498, 12.909, 11.668], [12.729, 11.907, 4.539], [12.912, 8.697, 6.2], [4.064, 5.397, 12.934], [6.029, 13.962, 2.928], [0.53, 7.939, 13.61], [7.593, 6.706, 6.411], [2.68, 8.342, 9.946], [5.397, 11.243, 12.009], [11.428, 2.366, 1.575], [11.386, 6.634, 1.191], [4.972, 14.579, 9.873], [0.15, 3.418, 12.249], [12.266, 1.287, 7.332], [9.842, 3.138, 5.589], [1.885, 10.628, 6.009], [6.059, 10.502, 5.52], [10.029, 12.416, 1.399]]}}, "notes_on_the_results": {"why_null": "Values of youngs_modulus_gpa, bulk_modulus_gpa and shear_modulus_gpa that aren't known to be sound are left out."}, "run_times": ["melt and quench on a learned NEP in LAMMPS, and an anneal on PET-MAD-S 1.6, 6 runs (100 atoms): 921 to 1,189 s each on 4 vCPUs (AMD EPYC, Intel Xeon).", "r²SCAN+rVV10 relaxation in our DFT code, 6 runs (100 atoms): 65 to 177 s each on 8 vCPUs (AMD EPYC).", "r²SCAN optical spectrum and HSE06 levels in our DFT code, 6 runs (100 atoms): 108 to 190 s each on 16 vCPUs (AMD EPYC, Intel Xeon)."]}